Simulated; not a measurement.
{"formula": "MgIn2S4", "space_group": "Fd-3m", "property": "lattice thermal conductivity", "of": {"temperature_K": 300}, "method": {"name": "the phonons' Boltzmann equation with three-phonon, four-phonon and isotope scattering, and wave-like tunnelling between branches, on forces from r²SCAN", "program": "The DFT code, phono3py 4.13 and FourPhonon 1.3, with our own scripts for the force constants", "known_error": "In our test of r²SCAN near 300 K on 44 crystals that are bonded in three dimensions, it lay typically 13% above single crystals' measured values and 50% above polycrystals', and one in ten was off by a factor of 2."}, "notes": ["The crystal is taken as perfectly ordered, and any mixing of its elements on one kind of site, as in a solid solution, would usually lower the conductivity, and greatly if their masses differ widely.", "The conductivity is a mean over directions, for the perfect lattice as it is at 0 K, whether or not that survives to this temperature.", "The force constants were fitted to the forces in 44 randomly displaced supercells, with Born charges found by perturbation theory with r²SCAN.", "The strongest bonds set the cubic forces' share, which says little of a loosely held atom.", "The carriers' medians are weighted by the heat that each mode carries, and that of the free path needn't be the product of the other two. These medians follow whichever modes still carry the heat, so more scattering can raise them.", "Branches are counted from the lowest at each wavevector.", "The phonons' mesh has 729 wavevectors, and a listed mode's share of the heat is that of all its equivalent wavevectors together. The modes nearest Γ also stand for the longer waves that the mesh misses, so their shares, and those of the lowest frequencies, depend on the mesh.", "Tunnelling between branches is in the conductivity, and is left out of the shares of the heat and of the medians.", "The grains' walls are taken to scatter every phonon.", "Wavevectors q are in the reciprocal axes of the conventional cell.", "The remaining notes are on the crystal's structure and ground state.", "The gap in r²SCAN is typically 20 to 30% too narrow, by our tests."], "caution": "The crystal's structure or ground state is in some doubt; see the notes after the results.", "structure": {"origin_choice": 2, "cell": {"a": 10.8}, "sites": [["Mg", "8a", 0.125, 0.125, 0.125], ["In", "16d", 0.5, 0.5, 0.5], ["S", "32e", 0.257, 0.257, 0.257]], "relaxed_in": "r²SCAN", "starting_structure": "a calculated one from the Materials Project"}, "values": {"conductivity_W_per_m_K": 6.7, "isotopically_pure_conductivity_W_per_m_K": 6.7, "conductivity_in_100_nm_grains_W_per_m_K": 3.1, "frequency_below_which_heat_is_carried_in_100_nm_grains_cm-1": {"50%": 56, "90%": 184}, "percent_of_heat_by_the_lowest_three_branches_in_100_nm_grains": 57, "lattice_thermal_diffusivity_mm2_per_s": 4.0, "isochoric_heat_capacity_MJ_per_m3_K": 1.68, "heat_carriers": {"median_free_path_nm": 140, "median_speed_km_per_s": 2.9, "median_lifetime_ps": 55, "percent_of_heat_capacity_that_carries_half_the_heat": 0.37}, "frequency_below_which_heat_is_carried_cm-1": {"50%": 33, "90%": 93}, "percent_of_heat_by_frequency_cm-1": {"0 to 20": 9, "20 to 40": 51, "40 to 60": 15, "60 to 80": 10, "80 to 100": 8, "100 to 120": 1, "120 to 140": 0, "140 to 160": 1, "over 160": 5}, "percent_of_heat_by_branch": {"1": 22, "2": 29, "3": 26, "4": 1, "5": 1, "6": 6, "7 to 42": 14}, "modes_that_carry_the_most_heat": [{"branch": 3, "at": "q = (1/9, 1/9, 1/9)", "equivalent_wavevectors": 8, "frequency_cm-1": 33, "speed_km_per_s": 5.5, "lifetime_ps": 130, "percent_of_heat": 16.8}, {"branch": 2, "at": "q = (2/9, 2/9, 0)", "equivalent_wavevectors": 12, "frequency_cm-1": 30, "speed_km_per_s": 3.0, "lifetime_ps": 110, "percent_of_heat": 4.9}, {"branch": 3, "at": "q = (2/9, 0, 0)", "equivalent_wavevectors": 6, "frequency_cm-1": 33, "speed_km_per_s": 4.6, "lifetime_ps": 78, "percent_of_heat": 4.9}, {"branch": 1, "at": "q = (2/9, 0, 0)", "equivalent_wavevectors": 6, "frequency_cm-1": 21, "speed_km_per_s": 3.0, "lifetime_ps": 180, "percent_of_heat": 4.7}, {"branch": 2, "at": "q = (2/9, 0, 0)", "equivalent_wavevectors": 6, "frequency_cm-1": 21, "speed_km_per_s": 3.0, "lifetime_ps": 180, "percent_of_heat": 4.7}, {"branch": 1, "at": "q = (1/3, 1/9, 1/9)", "equivalent_wavevectors": 24, "frequency_cm-1": 29, "speed_km_per_s": 2.9, "lifetime_ps": 55, "percent_of_heat": 4.2}, {"branch": 1, "at": "q = (1/9, 1/9, 1/9)", "equivalent_wavevectors": 8, "frequency_cm-1": 14, "speed_km_per_s": 2.3, "lifetime_ps": 180, "percent_of_heat": 4.0}, {"branch": 2, "at": "q = (1/9, 1/9, 1/9)", "equivalent_wavevectors": 8, "frequency_cm-1": 14, "speed_km_per_s": 2.3, "lifetime_ps": 180, "percent_of_heat": 4.0}], "heat_capacity_weighted_anharmonic_linewidth_percent_of_frequency": 2.1, "cubic_forces_at_classical_thermal_displacements_percent_of_harmonic": 19, "four_phonon_percent_of_heat_carrying_phonons_scattering": 8, "tunnelling_percent_of_conductivity": 6}, "ground_state": {"method": "r²SCAN", "program": "dft", "energy_above_hull_meV_per_atom": 0, "magnetic_order": "none"}, "notes_on_the_results": {"notes": ["The conductivity would be 9% higher without four-phonon scattering, and unchanged in the relaxation-time approximation.", "Our own correction for the longest sound waves, which phono3py's mesh samples poorly, gives 17% of the conductivity.", "Tunnelling isn't calculated again for the mean values without four-phonon scattering, with one isotope of each element and in grains, but is held at 0.42 W/(m K).", "By the fitted force constants, the lowest optical mode at Γ is 56 cm⁻¹, with 87% of its kinetic energy on In and 13% on S; and the lowest mode of the waves that double the cell, at L, is 45 cm⁻¹, moving the atoms mostly across the wavevector, with 72% of its kinetic energy on In and 26% on S.", "A separate calculation of its harmonic spectrum, by frozen waves, found no imaginary mode at its own wavevectors.", "The remaining notes are on the crystal's structure and ground state.", "Only estimates put some other structures of this formula higher, so one may still be lower. They rest partly on a stored DFT result in the DFT code's r²SCAN+rVV10, shifted by a fit to the scale of the DFT code's r²SCAN, and partly on a structure that a learned potential relaxed, and DFT didn't."]}, "run_times": {"this_property": ["Drawing of randomly displaced supercells: 1 s on 4 vCPUs (AMD EPYC).", "r²SCAN single point, 48 runs: from 9 s (42 atoms, 12 k-points) to 24 s (70 atoms, 12 k-points) on 16 vCPUs (AMD EPYC), summing to 12 min.", "r²SCAN DFPT permittivity and Born charges with their ground state (14 atoms, 4×4×4 k-mesh, further k-points of its own for the field's response): 12 s on 16 vCPUs (AMD EPYC).", "phono3py and FourPhonon, phonon Boltzmann transport with three-phonon scattering and randomly sampled four-phonon processes, after a fit of force constants to given forces (14 atoms, 729 three-phonon q-points): 1.8 min on 16 vCPUs (AMD EPYC).", "Together these used 3.8 vCPU-hours."]}}